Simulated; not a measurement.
{"formula": "In2GaBi", "space_group": "P2_1/m", "property": "optical response and colour of a metal", "method": {"name": "r²SCAN+rVV10", "program": "dft", "known_error": "In our tests on 21 metals, its reflectance near 633 nm missed the measured one by 4 percentage points in the median, but by 19 to 28 in copper, TiN and AuAl₂, and in an earlier test by 38 in VN."}, "notes": ["The spectrum is that of independent particles, without local fields or spin–orbit coupling. The free electrons' damping isn't calculated, but taken as 0.1 eV. The transitions between bands are smeared by 0.1 eV, and their lifetimes, which would smooth peaks and dips, are left out.", "A reflectance is a flat surface's at normal incidence, and the colour is that of its mirror reflection in daylight. They and ε are means over polarisations. The film is free-standing and has that mean ε, and the sunlight is AM1.5G. The sphere is far smaller than the wavelength, and a value for a range is a mean over photon energy.", "The lowest plasmon is taken as the first energy at which ε₁ rises through zero with an ε₂ under 2, or under 5 if that zero is sharp. The strongest peak of energy loss can lie far higher. Over 8 eV ε₁ often grazes zero, so the plasmon can be many eV wide, and another zero could have counted. Its energy hasn't been tested against measurement."], "structure": {"cell": {"a": 4.342, "b": 9.453, "c": 5.402, "beta": 110.32}, "sites": [["In", "4f", 0.1689, 0.0549, 0.2861], ["Ga", "2e", 0.8152, 0.25, 0.5445], ["Bi", "2e", 0.489, 0.25, 0.9466]], "relaxed_in": "r²SCAN+rVV10", "starting_structure": "a calculated one from the Alexandria database"}, "values": {"unscreened_plasma_energy_of_free_electrons_eV": 7.37, "least_unscreened_plasma_energy_over_polarisations_eV": 5.98, "polarisation_of_plasmon_and_onset": "in the direction in which the crystal conducts best", "lowest_plasmon_eV": 11.94, "interband_onset_eV": null, "reflectance_percent": {"450 nm": 79, "550 nm": 80, "633 nm": 81, "650 nm": 81}, "permittivity_at_633_nm": {"ε1": -31, "ε2": 25}, "interband_ε2": {"0.5 eV": 141, "0.75 eV": 93, "1 eV": 75, "1.25 eV": 50, "1.5 eV": 38, "2 eV": 24, "3 eV": 10, "5 eV": 2.3}, "plasmonic_quality_−ε1/ε2_at_633_nm": 1.2, "colour_CIELAB": {"L*": 92, "a*": 0, "b*": 1, "C*": 1}, "sunlight_absorbed_by_an_opaque_piece_percent": 18, "daylight_through_a_10_nm_film_percent": 13, "width_of_hyperbolic_range_eV": 0.0, "absorption_of_a_small_sphere_in_water_um2_per_um3": {"400 to 700 nm": 6.8, "700 to 1350 nm": 1.7}, "mean_interband_ε2_from_800_to_2500_nm": 74}, "ground_state": {"method": "r²SCAN+rVV10", "program": "dft", "energy_above_hull_meV_per_atom": 101, "magnetic_order": "none"}, "notes_on_the_results": {"notes": ["The free electrons' plasma energy is 7.37 eV (8.4 nearly perpendicular to the ab plane, 7.5 at 3° from a and 6.0 along b). The plasmon is given for light polarised in the direction in which the crystal conducts best. With the transitions between bands, the lowest plasmon lies at 11.94 eV, where that polarisation's ε₁ rises through zero and ε₂, with the free electrons' part, is 0.27.", "For light polarised in the direction in which the crystal conducts best, the ε₂ of the transitions between bands is already over 1 at 0.3 eV, the lowest energy that is looked at, so no onset is given. A clear window, in which it stays under 1 just above the plasmon, is looked for only where the plasmon lies under 5 eV.", "At 633 nm, depending on the polarisation, the reflectance runs from 78 to 86%, a contrast of 8 points.", "The absorption of a small sphere of it in water has no strong, clear peak between 0.5 and 5 eV, but rises to 72 μm² per μm³ by 5 eV. The sphere's plasmon needs ε₁ near −3.5 and a small ε₂."]}, "run_times": {"this_property": ["r²SCAN+rVV10 single point with independent-particle optics (8 atoms, 288 k-points, 114 bands, k·p interpolation between the k-points): 90 s on 16 vCPUs (Intel Xeon)."]}}